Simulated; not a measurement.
{"formula": "Ba2PtAu6Zn", "space_group": "C2/m", "property": "band gap", "method": {"name": "HSE06, without phonons or spin–orbit coupling", "program": "dft", "known_error": "In our tests HSE06 closed several narrow gaps, of up to 0.3 eV, and an optical one of 0.75 eV. A zero can also be false where the real crystal has a lower symmetry."}, "structure": {"cell": {"a": 13.024, "b": 5.623, "c": 9.016, "beta": 132.53}, "sites": [["Ba", "4i", 0.2698, 0, 0.8207], ["Pt", "2a", 0, 0, 0], ["Au", "4i", 0.2517, 0, 0.3788], ["Au", "8j", 0.0184, 0.2453, 0.2806], ["Zn", "2d", 0, 0.5, 0.5]], "relaxed_in": "r²SCAN", "starting_structure": "a calculated one from the Alexandria database"}, "values": {"band_gap_eV": 0.0, "band_gap_with_spin_orbit_eV": null}, "ground_state": {"method": "r²SCAN", "program": "dft", "energy_above_hull_meV_per_atom": 97, "band_gap_eV": 0.0, "band_gap_with_spin_orbit_eV": 0.0, "magnetic_order": "none"}, "notes_on_the_results": {"notes": ["HSE06 with spin–orbit coupling wasn't run, since so plain a metal would have no gap with it either."]}, "run_times": {"this_property": ["HSE06 single point with band energies (10 atoms, 75 k-points, bands at 15 k-points): 87 s on 16 vCPUs (Intel Xeon)."]}}